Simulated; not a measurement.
{"material": "amorphous SiO₂/largely crystalline HfO₂ with an oxide layer of 75% In and 25% V", "family": "dipole layers between amorphous silica and largely crystalline hafnia", "design": {"dopant": "In", "codopant": "V", "share": 25}, "added_cations_1e14_per_cm2": {"In": 5.44, "V": 1.81}, "method": "Learned potentials made this structure. NEP89 quenched the two films, and PET-MAD relaxed them, and then, with every mass set to 25 u, melted the middle of the stack at 5000 K, held it at 3200 K for 4.5 ps, cooled it to 1400 K in 9 ps and then to 100 K, and relaxed it. r²SCAN at 500 eV (PAW, Γ point, dipole correction) then relaxed it for up to 12 steps, towards 0.12 eV/Å. Atoms tagged 0 stayed where the potentials put them, and those tagged 2 moved as one body. The undoped stacks' and crystalline oxides' values were calculated beforehand in the DFT code, with the same PAW files. A threshold shift is the vacuum step of a blank, which is the same stack with a layer of HfO₂, less this stack's.", "check_against_measurements": "This method missed its check: for six elements, differences between mean shifts were 0.32 V off, where 0.25 was allowed and predicting no change gives 0.44. That supports a large change's direction, and not its size. The other quantities are unchecked. No measured shift was compared for In. No measured shift was compared for V.", "limits": "There is no silicon channel, gate metal or fixed charge, and the layer was put at the interface by hand. The potentials have no explicit long-range electrostatics. PET-MAD's energies favour large dipoles more than r²SCAN's do, so it probably exaggerates differences between layers. The slab's free faces can set its gap. The melt's height is fixed by an assumed volume for each oxide, which the added thickness mostly repeats.", "note": "This is one small glass. Its step scatters from glass to glass by 0.6 to 1.2 V, depending on the layer, so only the mean of many is a prediction. A state's shares are as the DFT code divides it among the atoms, and another division would give other shares.", "zero_of_the_shifts": "The blank only adds HfO₂ to HfO₂, which should shift nothing, yet its vacuum step lies 0.26 ± 0.05 V from that of the stack with no layer, for an unknown cause. So the zero of these shifts is unsure by about that much, and those from the blank were mostly more negative than the measured ones. This layer's mean shift is negative from the blank and positive from the stack with no layer, so the calculation doesn't show which way it moves a threshold.", "threshold_shift_of_all_cells_V": {"mean": -0.093, "standard_error": 0.066, "cells": 123, "mean_from_the_stack_with_no_layer": 0.174}, "r2SCAN": {"vacuum_step_hafnia_less_silica_eV": -1.585, "slab_gap_eV": 2.151, "highest_filled_state_shares": {"Si": 0.03, "O": 0.95, "Hf": 0.0, "In": 0.02, "V": 0.0}, "lowest_empty_state_shares": {"Si": 0.0, "O": 0.28, "Hf": 0.02, "In": 0.01, "V": 0.68}, "threshold_shift_V": 0.167, "largest_force_left_eV_per_angstrom": 0.081, "dopants": {"In": {"effective_coordination_number": 4.31, "oxygen_bond_angstrom": 2.081, "share_of_its_oxygens_on_Si": 0.64, "share_of_its_oxygens_on_Hf": 0.23}, "V": {"effective_coordination_number": 3.86, "oxygen_bond_angstrom": 1.705, "share_of_its_oxygens_on_Si": 0.14, "share_of_its_oxygens_on_Hf": 0.29}}, "Si_O_Si_bridges": 40, "oxygens_on_one_Si": 16, "O_O_bonds": 0}, "structure_from_the_learned_potentials": {"cell_angstrom": [10.5, 10.5, 29.0], "elements": "Si O O Si Si Si Si O O Si Si O Si O O O O O O Si O O Si O O O O Si O Si O Si O O O O O O Si O O O Si O Si O Si Si O Si O Si Si O O Si O O O O O O O Si O Si O O O O O O O O O Hf Hf Hf O O O Hf O Hf O Hf O Hf Hf Hf O O O Hf O O Hf Hf O O Hf Hf O O O Hf O O Hf O O Hf O O O O O Hf Hf O O Hf O O Hf O O Hf Hf O O O O O O O O O O O Hf O O O In O O O In In O O O O O In O O In V V O In O O O", "tags": "0001100000110101011101100110010111110111010011111000110111100100101010101212122222122221221121121121212111221112112121221122122221112112112111221111111111111111111111", "positions_angstrom": [[0.76, 0.581, 5.721], [4.452, 4.374, 7.887], [8.65, 3.185, 6.61], [2.936, 2.938, 13.087], [9.676, 5.57, 9.959], [4.683, 7.5, 6.42], [5.706, 1.906, 5.813], [0.191, 9.733, 6.427], [2.17, 0.05, 5.068], [8.631, 1.666, 6.021], [6.98, 6.688, 10.55], [3.917, 7.564, 10.493], [9.533, 9.768, 7.57], [2.112, 6.015, 12.772], [4.379, 6.017, 5.807], [0.279, 5.103, 11.029], [1.183, 1.844, 6.646], [1.552, 1.561, 10.226], [6.608, 4.717, 14.123], [7.537, 1.54, 12.478], [5.341, 3.475, 5.548], [5.619, 10.105, 9.295], [5.613, 3.522, 13.701], [3.704, 10.429, 7.323], [3.813, 7.754, 7.776], [5.001, 9.563, 11.995], [8.389, 5.925, 10.863], [9.352, 4.511, 7.214], [2.787, 3.875, 5.91], [0.916, 4.946, 12.475], [4.206, 8.718, 5.43], [7.667, 4.76, 15.386], [10.11, 9.729, 9.096], [8.473, 6.143, 15.397], [7.838, 0.932, 13.944], [8.608, 3.414, 15.412], [7.197, 1.58, 5.27], [6.984, 8.31, 10.856], [3.194, 4.396, 8.938], [5.921, 5.822, 11.352], [8.646, 0.603, 7.263], [3.429, 3.757, 10.413], [1.56, 3.396, 6.857], [2.054, 3.38, 8.402], [3.077, 7.424, 9.16], [1.558, 3.438, 12.322], [0.323, 8.416, 9.781], [3.016, 2.126, 10.54], [1.805, 8.413, 9.179], [7.62, 7.162, 7.569], [9.89, 1.242, 5.027], [4.726, 0.668, 8.353], [6.173, 9.72, 10.8], [3.426, 1.766, 12.095], [8.622, 8.436, 7.566], [0.607, 9.17, 12.88], [6.935, 6.663, 8.928], [4.0, 1.491, 9.481], [4.136, 4.121, 13.082], [9.582, 4.357, 8.81], [0.354, 4.46, 6.578], [10.292, 8.165, 13.94], [4.675, 0.869, 5.093], [4.265, 4.461, 6.262], [0.168, 0.201, 12.953], [3.661, 10.243, 5.698], [2.568, 5.865, 9.068], [8.454, 5.859, 6.985], [10.148, 6.997, 9.322], [5.608, 1.663, 7.43], [7.138, 0.392, 11.368], [6.298, 7.531, 6.682], [8.406, 9.581, 16.16], [6.541, 1.55, 23.97], [7.999, 8.2, 18.954], [5.103, 1.548, 22.444], [0.395, 1.605, 17.924], [10.358, 5.044, 22.44], [6.215, 10.297, 22.158], [8.986, 5.043, 23.908], [3.689, 6.804, 21.965], [10.353, 1.548, 22.442], [4.728, 1.688, 20.203], [5.1, 8.55, 22.45], [3.687, 10.302, 21.962], [7.688, 10.297, 23.542], [8.947, 3.288, 21.957], [6.13, 4.816, 18.534], [7.691, 6.796, 23.543], [7.691, 3.293, 23.54], [2.435, 7.959, 19.175], [4.61, 3.3, 18.087], [3.73, 8.554, 23.922], [8.945, 3.413, 19.814], [4.907, 9.936, 17.721], [8.941, 6.798, 21.958], [3.793, 6.74, 19.877], [9.055, 10.248, 19.658], [1.289, 8.549, 23.97], [7.792, 5.339, 19.528], [2.438, 6.798, 23.547], [6.02, 1.454, 18.586], [6.224, 3.297, 22.149], [9.933, 1.578, 20.27], [10.346, 6.761, 18.283], [3.464, 3.217, 19.862], [0.974, 3.296, 22.149], [6.546, 5.044, 23.97], [8.284, 1.028, 15.899], [4.464, 10.062, 14.885], [4.285, 7.38, 13.764], [2.44, 3.296, 23.544], [10.03, 3.583, 18.134], [2.313, 2.604, 14.516], [0.967, 6.798, 22.156], [5.034, 8.383, 20.344], [0.965, 10.299, 22.156], [9.133, 6.812, 19.88], [2.436, 10.299, 23.546], [8.982, 8.548, 23.913], [0.357, 10.096, 18.336], [6.097, 8.644, 18.76], [3.731, 1.549, 23.919], [3.696, 3.295, 21.961], [0.97, 5.045, 18.069], [6.216, 6.799, 22.159], [1.294, 5.046, 23.97], [10.352, 8.549, 22.442], [5.107, 5.046, 22.446], [1.876, 2.465, 19.058], [5.266, 6.752, 18.369], [10.114, 8.582, 20.349], [8.937, 10.299, 21.956], [4.871, 4.942, 20.301], [6.982, 10.428, 19.479], [6.542, 8.547, 23.973], [2.552, 5.158, 19.256], [7.061, 3.01, 19.239], [1.289, 1.552, 23.971], [6.739, 4.745, 16.73], [1.129, 8.291, 17.857], [2.897, 1.062, 16.838], [3.735, 5.047, 23.915], [8.981, 1.543, 23.915], [3.528, 3.0, 16.236], [8.797, 2.37, 11.872], [2.504, 8.979, 16.454], [1.651, 3.875, 16.618], [8.437, 8.064, 14.836], [4.057, 6.162, 11.975], [6.524, 1.386, 16.725], [0.069, 4.959, 13.83], [10.418, 1.513, 15.989], [8.869, 1.156, 18.095], [1.476, 6.63, 16.51], [0.226, 3.333, 15.062], [6.615, 8.584, 13.91], [5.047, 2.72, 14.961], [0.041, 1.557, 11.464], [5.026, 8.897, 13.602], [3.712, 10.149, 16.433], [0.286, 8.591, 11.376], [1.747, 7.197, 14.551], [6.273, 2.573, 12.586], [2.116, 8.862, 13.39], [10.243, 5.018, 20.292]]}, "structure_after_r2SCAN": {"cell_angstrom": [10.5, 10.5, 29.0], "elements": "Si O O Si Si Si Si O O Si Si O Si O O O O O O Si O O Si O O O O Si O Si O Si O O O O O O Si O O O Si O Si O Si Si O Si O Si Si O O Si O O O O O O O Si O Si O O O O O O O O O Hf Hf Hf O O O Hf O Hf O Hf O Hf Hf Hf O O O Hf O O Hf Hf O O Hf Hf O O O Hf O O Hf O O Hf O O O O O Hf Hf O O Hf O O Hf O O Hf Hf O O O O O O O O O O O Hf O O O In O O O In In O O O O O In O O In V V O In O O O", "tags": "0001100000110101011101100110010111110111010011111000110111100100101010101212122222122221221121121121212111221112112121221122122221112112112111221111111111111111111111", "positions_angstrom": [[0.76, 0.581, 5.721], [4.452, 4.374, 7.887], [8.65, 3.185, 6.61], [2.976, 2.932, 13.132], [9.71, 5.566, 9.955], [4.683, 7.5, 6.42], [5.706, 1.906, 5.813], [0.191, 9.733, 6.427], [2.17, 0.05, 5.068], [8.631, 1.666, 6.021], [7.024, 6.73, 10.563], [4.062, 7.543, 10.442], [9.533, 9.768, 7.57], [2.169, 6.035, 12.63], [4.379, 6.017, 5.807], [0.241, 4.998, 11.055], [1.183, 1.844, 6.646], [1.574, 1.579, 10.264], [6.619, 4.738, 14.201], [7.566, 1.58, 12.513], [5.341, 3.475, 5.548], [5.651, 10.135, 9.301], [5.64, 3.542, 13.75], [3.704, 10.429, 7.323], [3.813, 7.754, 7.776], [4.994, 9.616, 11.968], [8.451, 5.999, 10.858], [9.352, 4.511, 7.214], [2.787, 3.875, 5.91], [0.99, 4.945, 12.447], [4.206, 8.718, 5.43], [7.686, 4.815, 15.453], [10.14, 9.709, 9.084], [8.446, 6.225, 15.445], [7.884, 1.019, 14.0], [8.69, 3.515, 15.456], [7.197, 1.58, 5.27], [7.014, 8.352, 10.872], [3.196, 4.396, 8.94], [6.013, 5.837, 11.402], [8.646, 0.603, 7.263], [3.445, 3.76, 10.417], [1.56, 3.396, 6.857], [2.054, 3.38, 8.402], [3.125, 7.42, 9.176], [1.572, 3.417, 12.39], [0.366, 8.416, 9.792], [3.044, 2.129, 10.562], [1.877, 8.434, 9.276], [7.62, 7.162, 7.569], [9.89, 1.242, 5.027], [4.726, 0.668, 8.353], [6.199, 9.759, 10.808], [3.464, 1.78, 12.118], [8.622, 8.436, 7.566], [0.585, 9.148, 12.9], [6.954, 6.684, 8.944], [4.003, 1.493, 9.482], [4.161, 4.129, 13.127], [9.582, 4.357, 8.81], [0.354, 4.46, 6.578], [10.162, 8.166, 13.893], [4.675, 0.869, 5.093], [4.265, 4.461, 6.262], [0.242, 0.204, 12.984], [3.661, 10.243, 5.698], [2.583, 5.869, 9.102], [8.454, 5.859, 6.985], [10.252, 6.97, 9.323], [5.608, 1.663, 7.43], [7.162, 0.42, 11.417], [6.298, 7.531, 6.682], [8.472, 9.637, 16.23], [6.453, 1.525, 24.051], [7.911, 8.134, 19.008], [5.015, 1.524, 22.525], [0.378, 1.571, 18.028], [10.27, 5.019, 22.521], [6.127, 10.272, 22.238], [8.898, 5.018, 23.989], [3.601, 6.779, 22.046], [10.265, 1.523, 22.522], [4.709, 1.665, 20.278], [5.012, 8.525, 22.531], [3.599, 10.277, 22.043], [7.6, 10.272, 23.623], [8.859, 3.263, 22.038], [6.103, 4.804, 18.603], [7.603, 6.771, 23.623], [7.603, 3.268, 23.621], [2.366, 7.878, 19.194], [4.597, 3.28, 18.157], [3.641, 8.529, 24.003], [8.908, 3.396, 19.889], [4.896, 9.877, 17.71], [8.853, 6.773, 22.038], [3.736, 6.706, 19.947], [8.992, 10.236, 19.735], [1.201, 8.524, 24.05], [7.744, 5.298, 19.62], [2.35, 6.773, 23.628], [5.996, 1.44, 18.643], [6.136, 3.272, 22.23], [9.88, 1.552, 20.359], [10.305, 6.748, 18.385], [3.436, 3.178, 19.938], [0.886, 3.271, 22.23], [6.458, 5.019, 24.051], [8.292, 1.069, 15.963], [4.362, 10.079, 14.889], [4.408, 7.428, 13.688], [2.352, 3.271, 23.624], [10.06, 3.568, 18.237], [2.348, 2.598, 14.562], [0.879, 6.773, 22.237], [4.958, 8.356, 20.417], [0.877, 10.274, 22.237], [9.071, 6.792, 19.958], [2.348, 10.274, 23.627], [8.893, 8.523, 23.993], [0.282, 10.062, 18.42], [6.026, 8.612, 18.835], [3.643, 1.524, 23.999], [3.608, 3.27, 22.042], [0.947, 5.06, 18.119], [6.128, 6.774, 22.239], [1.206, 5.021, 24.05], [10.264, 8.524, 22.523], [5.019, 5.021, 22.526], [1.882, 2.355, 19.153], [5.201, 6.716, 18.445], [10.019, 8.565, 20.438], [8.849, 10.274, 22.036], [4.823, 4.918, 20.375], [6.931, 10.394, 19.528], [6.453, 8.522, 24.053], [2.501, 5.103, 19.335], [7.029, 2.985, 19.3], [1.2, 1.527, 24.052], [6.777, 4.753, 16.812], [1.062, 8.278, 17.891], [2.915, 1.066, 16.887], [3.647, 5.022, 23.995], [8.893, 1.518, 23.996], [3.564, 2.996, 16.285], [8.832, 2.397, 11.902], [2.453, 8.981, 16.529], [1.708, 3.918, 16.678], [8.375, 8.147, 14.886], [4.13, 6.177, 11.956], [6.526, 1.4, 16.785], [0.281, 5.081, 13.913], [10.425, 1.558, 16.085], [8.841, 1.181, 18.185], [1.344, 6.621, 16.537], [0.295, 3.361, 15.128], [6.618, 8.788, 13.963], [5.075, 2.714, 14.992], [0.068, 1.564, 11.507], [5.02, 8.974, 13.586], [3.671, 10.13, 16.461], [0.27, 8.603, 11.383], [1.452, 7.026, 14.52], [6.307, 2.615, 12.622], [2.035, 8.724, 13.481], [10.172, 5.003, 20.394]]}, "run_times": ["melt and quench of 2 cells with the learned potential PET-MAD, 64 runs (166 atoms): 2,128 to 5,548 s each on 4 vCPUs (AMD EPYC, Intel Xeon).", "r²SCAN relaxation, 127 runs (166 atoms): 118 to 1,987 s each on 16 vCPUs (AMD EPYC, Intel Xeon).", "HSE06 single point, 4 runs (166 atoms): 522 to 996 s each on 16 vCPUs (AMD EPYC, Intel Xeon)."]}